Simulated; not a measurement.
{"formula": "Sc6Al2C", "space_group": "Fm-3m", "property": "relaxed structure and formation energy", "method": {"name": "r²SCAN", "program": "dft", "known_error": "On alloys and other crystals with few anions or none in our tests, it missed measured formation enthalpies by 0.05 eV per atom and volumes by 1.5% on average. Its competing phases and elements may have used one too. Put on one zero, their energies agreed within 0.13 meV per atom in nine of ten, but about one magnetic run in fifty ended in another state."}, "notes": ["A learned potential took the relaxation's first steps, and DFT finished it. No distortion of lower symmetry was looked for, except any that an order of spins or orbitals brings, so the crystal may be unstable against one.", "The hull is built from a list of measured and predicted phases of these elements, in the same method. Most of those were relaxed by a learned potential and then loosely by DFT, which in a few left the potential's cell as it was.", "In our tests the cohesive energies of 22 transition metals missed by 0.4 eV per atom on average, and a compound carries its elements' errors in proportion.", "The states at the Fermi level are averaged over about 0.1 eV.", "Our list of phases has no other structure of this formula, so none was compared."], "values": {"formation_energy_eV_per_atom": -0.499, "energy_above_hull_meV_per_atom": 18, "cohesive_energy_eV_per_atom": 4.83, "band_gap_eV": 0.0, "states_at_fermi_level_per_eV_per_atom": 0.87, "unenhanced_sommerfeld_coefficient_mJ_per_K2_per_mol_of_atoms": 2.05, "density_g_per_cm3": 3.11, "volume_Å3_per_atom": 19.95, "magnetic_order": "none", "dimensions_of_bonding": 3, "is_polar": false, "nearest_neighbours_Å": {"Sc–C": 2.2, "Sc–Al": 3.17}, "neighbours": {"Sc": "1 C at 2.20 Å, 8 Sc (4 at 3.12 and 4 at 3.21 Å) and 4 Al at 3.17 Å", "Al": "12 Sc at 3.17 Å [cuboctahedron]", "C": "6 Sc at 2.20 Å [CSc₆ octahedron]"}, "lowest_mixture_of_other_formulas": [{"formula": "Sc3AlC", "space_group": "Pm-3m", "share_of_atoms": 0.556, "formation_energy_eV_per_atom": -0.695, "structure_is_from": "the Materials Project"}, {"formula": "Sc3Al", "space_group": "P6_3/mmc", "share_of_atoms": 0.444, "formation_energy_eV_per_atom": -0.295, "structure_is_from": "the Materials Project"}], "energy_above_that_mixture_meV_per_atom": 18}, "structure": {"cell": {"a": 8.955}, "sites": [["Sc", "24e", 0.2462, 0, 0], ["Al", "8c", 0.25, 0.25, 0.25], ["C", "4a", 0, 0, 0]], "relaxed_in": "r²SCAN", "before_relaxation": {"source": "a calculated one from the Alexandria database", "space_group": "Fm-3m", "cell": {"a": 8.967}, "sites": [["Sc", "24e", 0.2464, 0, 0], ["Al", "8c", 0.25, 0.25, 0.25], ["C", "4a", 0, 0, 0]]}}, "notes_on_the_results": {"notes": ["The formation energy is relative to hcp Sc (ferromagnetic in r²SCAN, unlike the real metal; the moments lower it by about 40 meV per atom), fcc Al and graphite.", "The relaxed crystal is itself among the listed phases, one from Alexandria.", "No lower state came from starting with parallel or opposed spins."]}, "run_times": {"relaxation_and_ground_state": ["The learned potential PET-MAD, first guess at the structure, which DFT may not use (9 atoms): 14 s on 4 vCPUs (AMD EPYC).", "r²SCAN single point, 10 runs (9 atoms): from 6 s (7×7×7 k-mesh, light settings) to 26 s (7×7×7 k-mesh, spin-polarised, light settings) on 4 vCPUs (AMD EPYC), summing to 2.0 min.", "r²SCAN single point, 3 runs (18 atoms, spin-polarised, light settings): from 12 s (216 k-points) to 14 s (256 k-points) on 16 vCPUs (AMD EPYC), summing to 39 s.", "r²SCAN relaxation (9 atoms, 6×6×6 k-mesh, 4 steps): 9 s on 4 vCPUs (AMD EPYC).", "r²SCAN single point with band energies (9 atoms, 7×7×7 k-mesh, bands at 68 k-points): 13 s on 4 vCPUs (AMD EPYC).", "Together these used 21 vCPU-minutes."]}}